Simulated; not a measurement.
{"formula": "BaBiSe3", "space_group": "P2_12_12_1", "property": "band gap", "method": {"name": "HSE06, without phonons or spin–orbit coupling, but for the values that name the coupling", "program": "dft", "known_error": "In our tests on 56 compounds of Tl, Pb or Bi, HSE06 without spin–orbit coupling missed the measured gap by 0.5 eV on average, and was usually too wide."}, "notes": ["HSE06's band edges were sought on its k-mesh, at points where the ground state's bands lie at or near their edges, and where its own levels pointed to a narrower gap. So a place that symmetry doesn't fix is usually taken from those bands, and is only rough.", "The change that spin–orbit coupling makes to the gap is from HSE06 made self-consistent with it.", "HSE06's band edges weren't searched for again with the coupling, so its gap with that may really be narrower.", "In our tests on 16 gaps under 4 eV, HSE06 with the coupling was 0.2 eV narrower than measured on average, and it can be 1 eV narrower in an ionic crystal.", "Coordinates of k are in the reciprocal axes of the conventional cell."], "caution": "The crystal's structure or ground state is in some doubt; see the notes after the results.", "structure": {"cell": {"a": 4.407, "b": 16.192, "c": 16.977}, "sites": [["Ba", "4a", 0.2421, 0.0368, 0.3316], ["Ba", "4a", 0.2152, 0.8927, 0.0913], ["Bi", "4a", 0.2408, 0.7173, 0.7044], ["Bi", "4a", 0.249, 0.6286, 0.4692], ["Se", "4a", 0.1553, 0.7652, 0.9338], ["Se", "4a", 0.1631, 0.2923, 0.6851], ["Se", "4a", 0.2018, 0.1775, 0.9047], ["Se", "4a", 0.223, 0.0997, 0.134], ["Se", "4a", 0.2338, 0.5266, 0.0274], ["Se", "4a", 0.232, 0.5657, 0.7717]], "relaxed_in": "r²SCAN+rVV10", "starting_structure": "a measured one from the Crystallography Open Database"}, "values": {"band_gap_eV": 1.2, "gap_type": "indirect", "valence_top_at": "near k = (0.36, 0.06, 0.06)", "conduction_bottom_at": "zone-boundary point k = (0, 0, 0.5)", "least_direct_gap_eV": 1.52, "least_direct_gap_at": "zone-boundary point k = (0, 0, 0.5)", "band_gap_with_spin_orbit_eV": 0.88, "least_direct_gap_with_spin_orbit_eV": 1.19}, "measured": ["Measured: band gap 0.9 eV (orthorhombic BaBiSe3 type, powder, 300 K, diffuse reflectance)."], "ground_state": {"method": "r²SCAN+rVV10", "program": "dft", "energy_above_hull_meV_per_atom": 0, "band_gap_eV": 0.93, "band_gap_with_spin_orbit_eV": 0.65, "magnetic_order": "none"}, "notes_on_the_results": {"notes": ["The remaining notes are on the crystal's structure and ground state.", "The ground state's band edges weren't searched for again with spin–orbit coupling, so its gap with that may be too wide."]}, "run_times": {"this_property": ["HSE06 single point with band energies, 2 runs (40 atoms, 4 k-points): 65 s (bands at 2 k-points) and 2.1 min (bands at 9 k-points) on 32 vCPUs (AMD EPYC).", "HSE06+SOC single point with band energies (40 atoms, 4 k-points, bands at 2 k-points): 10 min on 32 vCPUs (AMD EPYC).", "Together these used 7.3 vCPU-hours."]}}